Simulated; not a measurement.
{"formula": "Cu2ZnSnSe4", "space_group": "I-42m", "property": "surface energy and work function", "of": {"face": "(0 0 1)", "termination": "half a plane of Cu, with 2 Se at 1.32 Å beneath it as cut"}, "method": {"name": "r²SCAN on a slab", "program": "dft", "known_error": "In our r²SCAN tests, work functions were 0.2 eV too low on average and up to 0.7 (37 faces of 16 crystals), and five elements' mean surface energies within 21% of measurement; compounds' are untested."}, "notes": ["The surface stress is rough: in our test on one face of a metal, it went from 0.8 to 1.9 N/m with the mesh and the thickness.", "The cut leaves half of one plane on each side, and a face that ends in a whole plane can have very different values.", "The cut breaks 12.4 Cu–Se (2.41 Å) bonds per nm², for the two new faces together.", "The slab is bare and stoichiometric. A learned potential (PET-OMat) chose its cut and starting positions, from which r²SCAN relaxed it. A reconstruction may have been missed, and no other thickness was tried.", "The values leave out spin–orbit coupling.", "The remaining notes are on the crystal's structure and ground state.", "r²SCAN puts Cu's and Ag's filled d levels too high, so such a compound's gap is typically 0.6 to 1.1 eV too narrow, and can close."], "caution": "Some of these results are doubtful; see the notes after them.", "structure": {"cell": {"a": 5.69, "c": 11.417}, "sites": [["Cu", "4d", 0, 0.5, 0.25], ["Zn", "2a", 0, 0, 0], ["Sn", "2b", 0, 0, 0.5], ["Se", "8i", 0.2411, 0.2411, 0.1342]], "relaxed_in": "r²SCAN", "starting_structure": "a calculated one from the Materials Project", "slab": {"atoms": 24, "thickness_A": 17.1, "surface_cell": {"a": 5.69, "b": 5.69, "gamma": 90.0}}}, "values": {"surface_energy_J_per_m2": 0.33, "work_function_eV": null, "tensile_surface_stress_averaged_over_directions_N_per_m": 0.1, "outer_atoms_move_out_from_slab_middle_A": {"Cu": -1.16}}, "ground_state": {"method": "r²SCAN", "program": "dft", "energy_above_hull_meV_per_atom": 9, "magnetic_order": "none"}, "notes_on_the_results": {"notes": ["The crystal has next to no gap, but the slab has one of 0.37 eV, and its Fermi level is taken at the middle of that. So its levels are unreliable, and aren't given as values.", "Relaxing moves Cu atoms by up to 1.2 Å, so the values are of a face that has rearranged, and may no longer end as it was cut.", "The atoms of so soft a crystal can stay where the learned potential left them, with forces under the limit, so the outer atoms' moves are unsure."]}, "run_times": {"this_property": ["The learned potential PET-OMat, first guess at the structure, which DFT may not use (8 atoms): 7 s on 4 vCPUs (Intel Xeon).", "The learned potential PET-OMat, screening and relaxations of candidate slabs, 3 runs (at most 112 atoms): from 34 s (1 face) to 4.6 min (13 faces) on 16 vCPUs (AMD EPYC), summing to 6.1 min.", "r²SCAN relaxation in a fixed cell, 4 runs (cell with vacuum): from 43 s (24 atoms, 49 k-points, 5 steps) to 5.5 min (48 atoms, 24 k-points, 7 steps) on 16 vCPUs, summing to 10 min.", "r²SCAN single point, 6 runs: from 57 s (24 atoms, 64 k-points, cell with vacuum) to 3.2 min (48 atoms, 48 k-points, cell with vacuum) on 16 vCPUs, summing to 11 min.", "r²SCAN single point, 2 runs (8 atoms): 1.7 min (1,200 k-points) and 1.9 min (1,088 k-points) on 4 vCPUs (AMD EPYC).", "r²SCAN single point with band energies, 3 runs (cell with vacuum): from 56 s (24 atoms, 100 k-points, bands at 28 k-points) to 4.3 min (48 atoms, 48 k-points, bands at 17 k-points) on 16 vCPUs (AMD EPYC), summing to 8.6 min.", "Together these used 9.7 vCPU-hours.", "These runs were for 4 cuts of its faces together."]}}